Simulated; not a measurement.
{"formula": "K3GdF6", "space_group": "P2_1/c", "property": "relaxed structure and ground state", "method": {"name": "r²SCANh", "program": "dft", "in_general": "The crystal is relaxed with density functional theory in a plane-wave PAW code, using r²SCANh, a hybrid of r²SCAN with a tenth of exact exchange, with spin. DFT starts from a learned potential's guess (PET-MAD or PET-OMat) where that lies near the starting structure, and from the starting structure too where the guess goes far. A few collinear magnetic orders are tried wherever a moment survives, and the relaxation keeps the starting symmetry unless such an order lowers it. All this is at 0 K, for perfectly ordered crystals, without zero-point energy, spin–orbit coupling, a Hubbard U or long-range dispersion forces. Here r²SCAN relaxes each crystal first and searches its magnetic orders. r²SCANh then relaxes it again on a coarser k-mesh, and its energy is corrected to the usual mesh by the change that r²SCAN shows between the two. That leaves an error of about 2 meV per atom in an insulator, and up to 20 in a metal. Where both functionals give a crystal no moments and a gap of over 0.15 eV, and r²SCAN shows that the coarser mesh displaces its structure, that is corrected in the same way."}, "values": {"volume_Å3_per_atom": 18.85, "density_g_per_cm3": 3.42, "formation_energy_eV_per_atom": -3.552, "band_gap_eV": 7.77, "least_direct_gap_eV": 7.77, "magnetic_order": "ferromagnetic", "net_spin_moment_μB_per_formula_unit": 7.0, "largest_atomic_spin_moment_μB": 6.85}, "structure": {"cell": {"a": 6.333, "b": 6.607, "c": 10.869, "beta": 124.02}, "sites": [["K", "2a", 0, 0, 0], ["K", "4e", 0.2207, 0.0558, 0.7418], ["Gd", "2d", 0.5, 0, 0.5], ["F", "4e", 0.165, 0.18, 0.4475], ["F", "4e", 0.246, 0.7302, 0.4199], ["F", "4e", 0.3985, 0.0678, 0.273]], "relaxed_in": "r²SCANh", "starting_structure": "a calculated one from the Materials Project", "before_relaxation": {"space_group": "P2_1/c", "cell": {"a": 6.321, "b": 6.611, "c": 10.834, "beta": 124}, "sites": [["K", "2a", 0, 0, 0], ["K", "4e", 0.2217, 0.0571, 0.7424], ["Gd", "2d", 0.5, 0, 0.5], ["F", "4e", 0.1635, 0.1791, 0.448], ["F", "4e", 0.2471, 0.7288, 0.4207], ["F", "4e", 0.3966, 0.0674, 0.2717]]}}, "notes_on_the_results": {"notes": ["Relaxed K₃GdF₆: space group P2_1/c, 20 atoms in the primitive cell, 18.85 Å³ per atom, 3.42 g/cm³", "Neighbours: K1 has 6 F (2 at 2.56, 2 at 2.64 and 2 at 2.65 Å) [KF₆ octahedron, angles 82 to 98°]. K2 has 7 F at 2.63 to 3.12 Å [1 more F at 3.52 Å]. Gd has 6 F (2 at 2.21, 2 at 2.22 and 2 at 2.23 Å) [GdF₆ octahedron]. F1 has 1 Gd at 2.21 Å and 4 K (2 at 2.56 to 2.65 and 2 at 3.01 to 3.12 Å). F2 has 1 Gd at 2.23 Å and 3 K (2 at 2.65 and 1 at 2.83 Å). F3 has 1 Gd at 2.22 Å and 3 K (1 at 2.63, 1 at 2.64 and 1 at 2.67 Å). The shortest K–K distance is 3.66 Å and K–Gd 3.75 Å.", "Formation energy: −3.552 eV per atom, from bcc K (space group Im-3m), ferromagnetic hcp Gd (space group P6_3/mmc) and F₂ molecules.", "Magnetism: undecided, since r²SCANh can't rank its best parallel and opposed orders. The results here are for the one that is ferromagnetic, with a net moment of 7.00 μB per formula unit (μ₀M = 0.433 T). The moments within atomic spheres, whose radii are about 0.4 of each atom's shortest bond and so grow with it, are Gd 6.85 μB. r²SCAN searched the magnetic orders from eight collinear starts, and its best with opposed spins was then relaxed in r²SCANh too. In r²SCANh that lies within 0.1 meV per Gd of parallel spins, which is too little to rank them. In r²SCAN itself, the best order with opposed spins lies within 0.1 meV per Gd of parallel spins.", "r²SCAN had relaxed the crystal to 18.87 Å³ per atom.", "Band gap (r²SCANh): 7.77 eV, direct, at Γ. Both edges belong to the majority spin. On this structure r²SCAN's gap is 6.32 eV, from Γ to the zone-boundary point k = (0.5, 0, 0), and its least direct gap within one spin is 6.44 eV. Here k is in the reciprocal axes of the conventional cell."]}, "run_times": {"this_calculation": ["r²SCAN single point, 7 runs (20 atoms, spin-polarised): from 11 s (18 k-points) to 55 s (24 k-points) on 4 vCPUs, summing to 3.5 min.", "r²SCAN single point, 12 runs (spin-polarised): from 7 s (40 atoms, 12 k-points, light settings) to 38 s (40 atoms, 48 k-points) on 16 vCPUs, summing to 3.3 min.", "r²SCAN relaxation (20 atoms, 24 k-points, spin-polarised, 5 steps): 16 s on 16 vCPUs (Intel Xeon).", "r²SCANh single point (20 atoms, 18 k-points, spin-polarised): 30 s on 16 vCPUs (AMD EPYC).", "r²SCANh single point (40 atoms, 9 k-points, spin-polarised): 38 s on 32 vCPUs (AMD EPYC).", "PBEsol+U single point, 2 runs (spin-polarised): 20 s (20 atoms, 8 k-points) and 38 s (40 atoms, 9 k-points) on 4 vCPUs (Intel Xeon).", "r²SCANh single point (20 atoms, 18 k-points, spin-polarised): 1.9 min on 16 vCPUs (AMD EPYC).", "r²SCANh single point (40 atoms, 9 k-points, spin-polarised): 2.5 min on 32 vCPUs (AMD EPYC).", "r²SCANh relaxation (40 atoms, 9 k-points, spin-polarised, 3 steps): 93 s on 32 vCPUs (AMD EPYC).", "r²SCANh relaxation (20 atoms, 18 k-points, spin-polarised, 3 steps): 93 s on 16 vCPUs (AMD EPYC).", "r²SCAN single point with band energies, 2 runs (20 atoms, 96 k-points, spin-polarised): 16 s (bands at 34 k-points) and 60 s (bands at 86 k-points) on 16 vCPUs.", "r²SCANh single point with band energies (20 atoms, 18 k-points, bands at 3 k-points, spin-polarised): 81 s on 16 vCPUs (Intel Xeon).", "Together these used 5.5 vCPU-hours."]}}